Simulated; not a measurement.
{"formula": "Sr4Co3C5", "space_group": "P-1", "property": "altermagnetism and spin splitting", "method": {"name": "r²SCAN", "program": "dft", "known_error": "Its classing of a given order agreed with a second analysis for all 137 antiferromagnets in our tests, so it is as sure as the calculated order and structure."}, "notes": ["These values belong to the calculated collinear order, which may well not be the real one, and another order would have others.", "The remaining notes are on the crystal's structure and ground state.", "r²SCAN puts the magnetic metals Cr, Fe and Co too low in energy beside many of their compounds, so one that has been made can seem unstable, most of all where that element is among its competing phases.", "r²SCAN can choose the wrong magnetic order, or give one to a crystal that really has none."], "caution": "The crystal's structure or ground state is in some doubt; see the notes after the results.", "values": {"is_altermagnet": false, "largest_spin_moment_within_a_sphere_μB": 1.58}, "structure": {"cell": {"a": 3.86, "b": 5.971, "c": 10.243, "alpha": 99.72, "beta": 99.04, "gamma": 107.83}, "sites": [["Sr", "2i", 0.3126, 0.2027, 0.4004], ["Sr", "2i", 0.4331, 0.6702, 0.1616], ["Co", "1a", 0, 0, 0], ["Co", "2i", 0.2615, 0.7721, 0.8425], ["C", "1d", 0.5, 0, 0], ["C", "2i", 0.0507, 0.7051, 0.3846], ["C", "2i", 0.0901, 0.5055, 0.699]], "relaxed_in": "r²SCAN", "starting_structure": "a calculated one, made by putting other elements into a structure from the Materials Project or the Crystallography Open Database and relaxing it with the learned potential PET-OMat"}, "ground_state": {"method": "r²SCAN", "program": "dft", "energy_above_hull_meV_per_atom": 57, "magnetic_order": "antiferromagnetic"}, "notes_on_the_results": {"notes": ["In the calculated order, spins are parallel out to 2.47 Å, and opposed in all of the Co1–Co2 pairs at 2.83 Å and in all of the Co2–Co2 pairs at 3.65 Å. An element's sites are numbered as they come in the structure. The real crystal's pattern can be another.", "It isn't an altermagnet, since a translation takes one spin's atoms to the other's, which makes the two spins' bands the same at every k-point. None of the orders that were searched is one.", "The remaining notes are on the crystal's structure and ground state.", "The crystal's relaxation began in space group C2/m with 12 atoms in the primitive cell, and didn't keep that symmetry.", "Against the structure on which the magnetic orders were first compared, the lowest one's relaxation strains the crystal by up to 2.2% and shifts atoms by up to 0.18 Å.", "Calculated moments can open a gap as narrow as this crystal's in one that is really a metal, as r²SCAN's do in TaSe₂, though a real gap may also be wider."]}}